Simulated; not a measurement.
{"material": "amorphous Al₇₉Sr₂₁ oxide", "nominal_atomic_percent": {"Al": 32.99, "O": 58.25, "Sr": 8.77}, "how_its_cells_were_made": "The learned potential PET-MAD-S 1.6 cooled 6 melts of about 102 atoms (starting temperature 3500 to 3700 K) at 77 to 82 K/ps, with its pressure corrected to DFT's, to 45% of their starting temperature, and then to 300 K in a few ps. VASP, in r²SCAN+rVV10 without spin, then relaxed each glass's atoms and volume at 0 K. Springs kept the hot anions from pairing. So fast a quench leaves more disorder than a real glass has, and the composition may really crystallise or unmix.", "cells": 6, "density": {"method": "The volume that VASP's r²SCAN+rVV10 gave after the learned potential's quench.", "known_error": "It was 4% from the measured density (root mean square) in 45 oxide glasses and dense films.", "g_per_cm3": 3.37}, "thermal_conductivity": {"method": "Calculated by the harmonic theory of Allen and Feldman, in r²SCAN+rVV10 without spin, by our plane-wave PAW DFT code. That relaxed each cell's atoms again at its volume, to 0.003 eV/Å, and found its force constants by perturbation theory, at 500 eV and Γ. They were interpolated to 4×4×4 wavevectors, with the long-ranged forces of the Born charges. A mode's diffusivity sums its couplings to the others by the heat flux, and we gave that sum's delta function a Gaussian's standard deviation of 1.3 to 1.4 meV, which is four spacings of the lower half of the modes. The modes have Bose–Einstein statistics, and the structure is frozen at every temperature. Anharmonicity, the long free paths of sound waves, any electrons' heat and a film's interfaces are left out.", "known_error": "It usually reads low, and it failed its check on films. For about 55 bulk oxide glasses at room temperature, it gave a median 0.8 of the measured value, and 0.65 to 1.1 for eight in ten. About a quarter of those were measured as diffusivities, which we multiplied by our own heat capacities. For 19 oxide and nitride films the median was 0.8 too, but that range was 0.5 to 1.6, and it predicted the changes between one laboratory's films no better than assuming none. In–Zn and In–Ga–Zn oxides read 0.45 to 0.75, and no oxide of Hf or Zr could be checked. Other temperatures are nearly unchecked, and the cold values can be much lower still, as Si₃N₄'s was at 100 K.", "numerical_tests": "In tests on three to fourteen oxide cells each, other k-points, a higher cutoff or HSE06 moved the value at 300 K by under 2%. Twice the atoms moved Al₂O₃'s by 2%, and SiO₂'s by −1 ± 8%. VASP's force constants, with our own sum, agreed within 3% in two cells.", "at_300_k_w_per_m_k": 1.02, "its_standard_error_over_the_cells": 0.01, "by_cell_at_300_k_w_per_m_k": {"1": 1.07, "2": 1.01, "3": 1.01, "4": 1.0, "5": 0.972, "6": 1.04}, "thermal_diffusivity_at_300_k_mm2_per_s": 0.462, "by_temperature_w_per_m_k": {"100 K": 0.45, "150 K": 0.664, "200 K": 0.821, "250 K": 0.935, "300 K": 1.02, "400 K": 1.13, "500 K": 1.19, "600 K": 1.23}}, "minimum_thermal_conductivity": {"method": "Cahill and Pohl's formula, for comparison, with the speeds of sound from Voigt's averages of VASP's r²SCAN+rVV10 elastic constants. For those a learned potential proposed how the ions follow a strain.", "known_error": "For about 75 oxides and nitrides, the value at 300 K was a median 1.0 times the measured one, and 0.7 to 1.6 for eight in ten. Such cells' Young's moduli average about a fifth under the measured ones, so the speeds are probably a tenth low.", "longitudinal_and_transverse_speeds_km_per_s": [6.43, 3.53], "at_300_k_w_per_m_k": 1.1, "at_high_temperature_w_per_m_k": 1.4}, "thermodynamics": {"method": "Our harmonic sums over the same r²SCAN+rVV10 modes of our DFT code, at constant volume.", "known_error": "They weren't checked against measurements. They leave out anharmonicity, expansion, the glass transition and the configurational entropy.", "heat_capacity_j_per_g_k": {"100 K": 0.236, "150 K": 0.372, "200 K": 0.486, "250 K": 0.579, "300 K": 0.653, "400 K": 0.754, "500 K": 0.816, "600 K": 0.855}, "vibrational_entropy_at_300_k_j_per_k_and_mole_of_atoms": 16.2, "zero_point_energy_mev_per_atom": 83.5}, "vibrations": {"method": "Our sums over the same harmonic r²SCAN+rVV10 modes and Allen–Feldman diffusivities of our DFT code, with the cells pooled. A participation ratio is 1 where all atoms share a mode's energy equally.", "known_error": "They weren't checked against measurements. In four cells of various glasses, VASP's wavenumbers agreed within about 5 cm⁻¹ (root mean square). So small a cell describes the lowest band poorly, and overstates a localised mode's participation ratio.", "columns": ["per cent of the modes", "their mean diffusivity in mm²/s", "per cent of the conductivity at 300 K", "their mean participation ratio at Γ", "per cent of the infrared intensity at Γ, by the Born charges of every cell"], "by_wavenumber_per_cm": {"0 to 100": [6.2, 0.677, 13.2, 0.14, 1.0], "100 to 200": [14.3, 0.542, 23.7, 0.34, 3.8], "200 to 300": [14.8, 0.545, 22.8, 0.49, 5.5], "300 to 400": [13.8, 0.507, 17.8, 0.47, 9.4], "400 to 500": [10.5, 0.387, 9.0, 0.43, 8.4], "500 to 600": [8.8, 0.294, 4.8, 0.34, 10.3], "600 to 700": [10.2, 0.268, 4.1, 0.33, 19.2], "700 to 800": [9.1, 0.221, 2.4, 0.24, 22.6], "800 to 900": [8.2, 0.212, 1.6, 0.19, 13.3], "900 to 1000": [3.5, 0.195, 0.5, 0.09, 5.6], "1000 to 1100": [0.6, 0.042, 0.0, 0.03, 0.9]}}, "dielectric_response": {"method": "Perturbation theory in r²SCAN+rVV10 by our DFT code, on a shifted 2×2×2 mesh, with the ions' part from the harmonic modes at Γ. One soft mode can dominate that part in a cell, so these are medians over every cell.", "known_error": "These weren't themselves checked against measurements. In 356 oxide cells both constants were a median 2% above those of a method in VASP, whose static constant erred by about 25% against measured oxides. That one was 1.6 to 1.8 times too high for five of nine films with much La or Zr, and only 0.4 to 0.6 of the four highest measured constants, those of Nb₂O₅, SrTa₂O₆, LaLuO₃ and a bismuth borate.", "electronic_dielectric_constant": 2.79, "static_dielectric_constant": 9.08, "mean_born_charges_e": {"Al": 2.61, "O": -1.85, "Sr": 2.43}}, "run_times": ["r²SCAN+rVV10 relaxation, perturbation theory with a field and Allen–Feldman sums in our DFT code, 6 runs (98 to 103 atoms): 360 to 527 s each on 16 vCPUs (AMD EPYC)."]}